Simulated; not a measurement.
{"formula": "Cu2MgSnSe4", "space_group": "Pmn2_1", "property": "elastic stiffness", "method": {"name": "r²SCAN, from the stresses under strains of about 1% with the atoms relaxed, at 0 K", "program": "dft", "known_error": "In our tests of r²SCAN on semiconductors and insulators without moments, the bulk modulus was typically 6% from the measured one (167 crystals), and the shear modulus 4%, mostly too high (57). The strained cells have tetrahedra with Blöchl's correction."}, "notes": ["The constants are the independent ones, in Voigt's notation, with x along a and y in the plane of a and b.", "The first three moduli are a polycrystal's, as Hill's means of Reuss's and Voigt's bounds, and they give the sound speeds and the Debye temperature. The hydrostatic bulk modulus is a single crystal's, in the limit of zero pressure. The minimum conductivity is Cahill's estimate of what vibrations alone would carry in the same solid fully disordered, at high temperature, and isn't the crystal's.", "An elastically stable crystal can still have unstable vibrations.", "The values leave out spin–orbit coupling.", "The remaining notes are on the crystal's structure and ground state.", "r²SCAN puts Cu's and Ag's filled d levels too high, so such a compound's gap is typically 0.6 to 1.1 eV too narrow, and can close."], "structure": {"cell": {"a": 8.169, "b": 7.024, "c": 6.703}, "sites": [["Cu", "4b", 0.2501, 0.1702, 0], ["Mg", "2a", 0, 0.3342, 0.4959], ["Sn", "2a", 0, 0.6694, 0.9969], ["Se", "2a", 0, 0.3198, 0.8822], ["Se", "2a", 0, 0.6851, 0.3819], ["Se", "4b", 0.2504, 0.1495, 0.3599]], "relaxed_in": "r²SCAN", "starting_structure": "a calculated one from the Open Quantum Materials Database"}, "values": {"bulk_modulus_GPa": 58.7, "shear_modulus_GPa": 21.8, "young_modulus_GPa": 58.3, "poisson_ratio": 0.33, "elastically_stable": true, "elastic_constants_GPa": {"C11": 91.4, "C12": 45.6, "C13": 35.9, "C22": 89.0, "C23": 38.4, "C33": 108, "C44": 19.1, "C55": 17.2, "C66": 19.8}, "density_g_per_cm3": 5.06, "hydrostatic_bulk_modulus_GPa": 58.7, "bulk_modulus_bounds_GPa": [58.7, 58.7], "shear_modulus_bounds_GPa": [21.2, 22.5], "universal_anisotropy_index": 0.29, "bulk_over_shear_modulus": 2.69, "young_moduli_along_x_y_z_GPa": [65.2, 61.8, 87.7], "linear_compressibilities_along_x_y_z_per_TPa": [5.94, 5.97, 5.16], "longitudinal_sound_speed_km_per_s": 4.17, "transverse_sound_speed_km_per_s": 2.08, "mean_sound_speed_km_per_s": 2.33, "debye_temperature_K": 240, "minimum_lattice_thermal_conductivity_W_per_m_K": 0.56}, "measured": ["Measured on Cu2MgSnSe4 (tetragonal, I-42m): density 5.197 g/cm³ (X-ray density).", "Measured on Cu2MgSnSe4 (tetragonal, I-42m): density 5.188 g/cm³ (directly measured density)."], "ground_state": {"method": "r²SCAN", "program": "dft", "energy_above_hull_meV_per_atom": 25, "magnetic_order": "none"}, "run_times": {"this_property": ["r²SCAN relaxation in a fixed cell for the elastic constants, 6 runs (16 atoms, 900 k-points): from 86 s (6 steps) to 2.3 min (5 steps) on 16 vCPUs, summing to 11 min."]}}